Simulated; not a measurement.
{"formula": "BaYCo2O5", "space_group": "P1", "property": "a calculation that gave no result", "of": {"calculation": "the phonons' Boltzmann equation", "settings": {"functional": "r2SCAN+U", "temperature": 300, "grain": 100}}, "method": {"name": "the phonons' Boltzmann equation, for the crystal as relaxed in r²SCAN+U (U = 2.3 eV on Co)", "program": "dft"}, "notes": ["The remaining notes are on the crystal's structure and ground state.", "In our tests on oxides, the gap in r²SCAN with a U missed measured ones by 0.5 eV on average, and was about as often too wide as too narrow.", "r²SCAN+U can choose the wrong magnetic order, or give one to a crystal that really has none.", "With a U, an order of the d orbitals can distort a crystal far more than it really does."], "caution": "The crystal's structure or ground state is in some doubt; see the notes after the results.", "structure": {"cell": {"a": 7.525, "b": 7.714, "c": 7.892, "alpha": 90.01, "beta": 90.01, "gamma": 90}, "sites": [["Ba", "1a", 0, 0, 0], ["Ba", "1a", 0.002, 0.5045, 0.9972], ["Ba", "1a", 0.0092, 0.0002, 0.5148], ["Ba", "1a", 0.012, 0.5031, 0.5152], ["Y", "1a", 0.5133, 0.0016, 0.5003], ["Y", "1a", 0.5134, 0.5016, 0.5007], ["Y", "1a", 0.5133, 0.5037, 0.0088], ["Y", "1a", 0.5137, 0.002, 0.0113], ["Co", "1a", 0.2588, 0.2522, 0.2541], ["Co", "1a", 0.26, 0.752, 0.2547], ["Co", "1a", 0.2772, 0.2517, 0.7568], ["Co", "1a", 0.2788, 0.7541, 0.7571], ["Co", "1a", 0.739, 0.2514, 0.7566], ["Co", "1a", 0.7471, 0.7498, 0.2582], ["Co", "1a", 0.7478, 0.752, 0.7532], ["Co", "1a", 0.7571, 0.2526, 0.2628], ["O", "1a", 0.0185, 0.7521, 0.7557], ["O", "1a", 0.0204, 0.2529, 0.252], ["O", "1a", 0.0197, 0.2526, 0.7532], ["O", "1a", 0.0216, 0.7535, 0.2539], ["O", "1a", 0.3248, 0.2521, 0.4961], ["O", "1a", 0.3265, 0.252, 0.0132], ["O", "1a", 0.3274, 0.0016, 0.2554], ["O", "1a", 0.3265, 0.5026, 0.2549], ["O", "1a", 0.3277, 0.7516, 0.5014], ["O", "1a", 0.3306, 0.4883, 0.7547], ["O", "1a", 0.3311, 0.7523, 0.0091], ["O", "1a", 0.3317, 0.0156, 0.7545], ["O", "1a", 0.6934, 0.4973, 0.2528], ["O", "1a", 0.6954, 0.0079, 0.2527], ["O", "1a", 0.6994, 0.0116, 0.7528], ["O", "1a", 0.6993, 0.4936, 0.752], ["O", "1a", 0.7011, 0.7525, 0.5052], ["O", "1a", 0.7051, 0.2527, 0.9902], ["O", "1a", 0.7058, 0.2522, 0.5151], ["O", "1a", 0.7062, 0.7527, 0.0035]], "relaxed_in": "r²SCAN+U (U = 2.3 eV on Co)", "starting_structure": "a measured one from the Crystallography Open Database"}, "ground_state": {"method": "r²SCAN+U", "program": "dft", "energy_above_hull_meV_per_atom": 31, "magnetic_order": "ferrimagnetic"}, "notes_on_the_results": {"notes": ["It was stopped before it finished.", "The remaining notes are on the crystal's structure and ground state.", "The crystal's structure is within 0.1 Å of space group Pm.", "The crystal's relaxation began in space group Pmma with 18 atoms in the primitive cell, and didn't keep that symmetry.", "Against the structure on which the magnetic orders were first compared, the lowest one's relaxation strains the crystal by up to 1.2% and shifts atoms by up to 0.15 Å."]}, "run_times": {"this_calculation": ["Drawing of randomly displaced supercells: 16 s on 4 vCPUs (Intel Xeon).", "PBEsol+U single point, 3 runs (36 atoms, spin-polarised): from 40 s (3×3×3 k-mesh) to 4.8 min (128 k-points) on 16 vCPUs (AMD EPYC), summing to 6.7 min.", "PBEsol+U search for the lowest filling of the orbitals (36 atoms, 8 k-points, spin-polarised, light settings): 7.6 min on 4 vCPUs (AMD EPYC).", "PBEsol+U relaxation, 2 runs (36 atoms, spin-polarised): 3.4 min (90 k-points, 2 steps) and 13 min (48 k-points, 15 steps) on 16 vCPUs (AMD EPYC).", "r²SCAN+U single point, 195 runs (spin-polarised): from 8.7 min (108 atoms, 18 k-points) to 90 min (180 atoms, 12 k-points) on 16 vCPUs, summing to 113 h.", "r²SCAN+U single point, 70 runs (spin-polarised): from 16 min (180 atoms, 18 k-points) to 1.7 h (180 atoms, 16 k-points) on 32 vCPUs, summing to 42 h.", "PBEsol+U single point with band energies, 2 runs (36 atoms, 90 k-points, spin-polarised): 2.2 min (bands at 45 k-points) and 5.0 min (bands at 175 k-points) on 16 vCPUs (AMD EPYC).", "PBEsol+U DFPT permittivity and Born charges with their ground state (36 atoms, 90 k-points, 144-point k-mesh for the field's response in a reduced basis, spin-polarised): 51 min on 32 vCPUs (Intel Xeon).", "r²SCAN+U single point, with its SCF unconverged, 24 runs (spin-polarised): from 49 min (108 atoms, 24 k-points) to 3.0 h (180 atoms, 12 k-points) on 32 vCPUs, summing to 38 h.", "r²SCAN+U single point, with its SCF unconverged (108 atoms, 18 k-points, spin-polarised): 83 min on 16 vCPUs (AMD EPYC).", "r²SCAN+U single point, out of memory, 18 runs (spin-polarised): from 16 s (144 atoms, 18 k-points) to 56 s (180 atoms, 16 k-points) on 32 vCPUs, summing to 9.1 min.", "Together these used 4441 vCPU-hours."]}}